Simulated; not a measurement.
{"formula": "SrCuPuSe3", "space_group": "Cmcm", "property": "effective masses", "method": {"name": "r²SCAN+rVV10 without spin–orbit coupling or phonons, as the bare bands' conductivity masses, averaged over each edge's carriers at 300 K", "program": "The DFT code and BoltzTraP2 26.3.1", "known_error": "We have no test on magnets or on bands as narrow as its electrons', whose masses depend strongly on the functional, and whose real carriers often hop as small polarons."}, "notes": ["A carrier's mass is the harmonic mean over directions.", "The distance to the next band is the least at one k-point, among the states within 0.1 eV of the edge.", "A density-of-states mass is that of one band with both spins which would hold as many carriers.", "The moments are held in their order, which a real crystal may have lost at 300 K. Another order, even of nearly the same energy, can halve or double a heavy mass.", "Values are capped at 50 mₑ. A heavier mass is only rough, and the interpolation's noise can make it far too light.", "In reality an actinide's 5f bands are much changed by spin–orbit coupling and by correlation, which are left out, so the figures for any edge that is made of them are only a rough guide.", "Coordinates of k are in the reciprocal axes of the conventional cell.", "The remaining notes are on the crystal's structure and ground state.", "A partly filled 5f shell has several states in r²SCAN, and a calculation can end in one that is up to 0.1 eV per atom above the lowest, with another gap and another ranking of the magnetic orders.", "r²SCAN puts the filled 5f levels of plutonium too high and the empty ones too low, so the real gap may be much wider than r²SCAN's.", "r²SCAN+rVV10 can choose the wrong magnetic order, or give one to a crystal that really has none."], "caution": "Some of these results are doubtful; see the notes after them.", "values": {"electron_mass_mₑ": 6.0, "electron_masses_by_direction_mₑ": {"along c": 2.6, "along a": 9.9, "along b": "over 50"}, "electron_density_of_states_mass_mₑ": 6.2, "effective_density_of_conduction_states_at_300_K_per_cm3": 3.9e+20, "conduction_bottom_at": "near k = (0.44, 0, 0)", "distance_to_the_next_conduction_band_of_its_spin_eV": 0.0, "distance_to_the_conduction_bottom_of_the_other_spin_eV": 0.7, "hole_mass_mₑ": 0.95, "hole_masses_by_direction_mₑ": {"along c": 0.51, "along a": 1.0, "along b": 4.2}, "hole_density_of_states_mass_mₑ": 0.78, "effective_density_of_valence_states_at_300_K_per_cm3": 1.7e+19, "valence_top_at": "Γ", "distance_to_the_next_valence_band_of_its_spin_eV": 0.27, "distance_to_the_valence_top_of_the_other_spin_eV": 0.93}, "structure": {"cell": {"a": 4.112, "b": 13.477, "c": 10.784}, "sites": [["Sr", "4c", 0, 0.2497, 0.25], ["Cu", "4c", 0, 0.5298, 0.25], ["Pu", "4a", 0, 0, 0], ["Se", "4c", 0, 0.922, 0.25], ["Se", "8f", 0, 0.3587, 0.572]], "relaxed_in": "r²SCAN+rVV10", "starting_structure": "a calculated one from the Open Quantum Materials Database"}, "ground_state": {"method": "r²SCAN+rVV10", "program": "dft", "energy_above_hull_meV_per_atom": 0, "magnetic_order": "ferromagnetic", "kind_of_order_is_decided_in_this_method": false}, "notes_on_the_results": {"notes": ["Electrons, whose edge lies at a point near k = (0.44, 0, 0): 2.60 mₑ along c, 9.91 along a and over 100 along b, with a harmonic mean of 6.05. Their density-of-states mass, that of one band with both spins which would hold as many carriers as all their valleys do, is 6.19 mₑ. At the edge's own wavevector, the next band of its spin lies 0.10 eV higher. Among the states within 0.1 eV of the edge, that vertical distance falls to zero. The other spin's edge lies about 0.70 eV higher.", "HSE06 puts the conduction bottom at zone-boundary point k = (0, 1, 0), so the electrons' masses may differ from these.", "The gap of these bands, 0.38 eV, is well under HSE06's, 1.15, so their edges may be other states than the real ones, or have other shapes.", "The remaining notes are on the crystal's structure and ground state.", "The ground state's moments on plutonium are the spins alone, without the orbital moments that spin–orbit coupling brings. The real moments on plutonium, and their order, may be quite different, or they may vanish.", "The magnetic order is undecided, since the lowest states are too close to rank with confidence.", "The gap depends on the order: in r²SCAN+rVV10 and on the same k-points, another state, with opposed spins and no net moment, has a gap that is 0.05 eV wider."]}, "run_times": {"this_property": ["r²SCAN+rVV10 single point with band energies, 5 runs (12 atoms, 144 k-points, spin-polarised): from 5.2 min (bands at 320 k-points) to 7.8 min (bands at 251 k-points) on 16 vCPUs (Intel Xeon), summing to 33 min.", "BoltzTraP2, band interpolation and Boltzmann transport (12 atoms, 10 bands, 489 irreducible k-points): 8 s on 4 vCPUs (Intel Xeon).", "Together these used 8.9 vCPU-hours."]}}